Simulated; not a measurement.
{"formula": "TaAu3", "space_group": "Pmmn", "property": "Bader charges", "method": {"name": "r²SCAN, with Bader's analysis of the density", "program": "our DFT code", "known_error": "In our tests on over 100 crystals, our DFT code's and VASP's mean charges of an element differed by 0.01 e in the median, and by about 0.3 e at most, in perchlorates, where our DFT code's match a calculation with all the electrons."}, "notes": ["Sites are numbered by element in the order of the structure's list, and are given only where an element's atoms differ by 0.05 e or more.", "A Bader charge is not an oxidation state: in a salt it's usually smaller, and in an alloy it also counts how the atoms share the space.", "Our own script averages the atoms' charges, and gives any maximum of the density on a bond between two like atoms of a non-metal or metalloid to those atoms.", "Electrons between the atoms, as in an electride, count as an atom's unless the density has a maximum there.", "The values leave out spin–orbit coupling."], "caution": "The crystal's structure or ground state is in some doubt; see the notes after the results.", "values": {"mean_charges_e": {"Ta": 1.68, "Au": -0.56}, "charges_of_unlike_sites_e": {"Au1": -0.51, "Au2": -0.58}, "mean_basin_volumes_Å3": {"Ta": 13.4, "Au": 18.5}}, "structure": {"origin_choice": 2, "cell": {"a": 4.719, "b": 6.083, "c": 4.804}, "sites": [["Ta", "2a", 0.25, 0.25, 0.1756], ["Au", "2b", 0.25, 0.75, 0.1521], ["Au", "4e", 0.25, 0.0017, 0.6696]], "relaxed_in": "r²SCAN", "starting_structure": "a calculated one from the Alexandria database"}, "ground_state": {"method": "r²SCAN", "program": "our DFT code", "energy_above_hull_meV_per_atom": 60, "magnetic_order": "none"}, "notes_on_the_results": {"notes": ["The remaining notes are on the crystal's structure and ground state.", "Another structure of this formula, one from Alexandria in space group P4/mmm, lies 58 meV per atom below the crystal."]}, "run_times": {"this_property": ["Our DFT code, r²SCAN single point with Bader charges (8 atoms, 630 k-points): 45 s on 4 vCPUs (Intel Xeon)."]}}